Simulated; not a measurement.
{"formula": "C4H9O3ReS", "space_group": "P2_12_12_1", "property": "spin–orbit splittings at the band edges", "method": {"name": "r²SCAN with spin–orbit coupling", "program": "dft", "known_error": "In our tests on 11 semiconductors with no atom heavier than tellurium, r²SCAN's split-off energies were typically 5% under the measured ones (in Carrier and Wei, arXiv:cond-mat/0403409), while its gaps are usually too narrow, and its spin splittings have had only one test against measurement (Sakano et al., arXiv:1205.3005)."}, "notes": ["The bands, and so the gap, were made self-consistent with spin–orbit coupling, with no atom moved.", "Coordinates of k are in the reciprocal axes of the conventional cell.", "The remaining notes are on the crystal's structure and ground state.", "In a crystal of molecules, the gap in r²SCAN+rVV10 was typically 35 to 45% narrower than by G₀W₀ in our tests."], "values": {"r²SCAN_gap_without_the_coupling_eV": 2.63, "r²SCAN_gap_with_the_coupling_eV": 2.55, "valence_top_at": "near k = (0, 0.44, 0)", "conduction_bottom_at": "near k = (0.44, 0, 0)", "valence_spin_splitting_meV": 0, "conduction_spin_splitting_meV": 15, "conduction_spin_splitting_coefficient_α_eV_Å": 0.11}, "structure": {"cell": {"a": 5.702, "b": 7.829, "c": 16.692}, "sites": [["Re", "4a", 0.0965, 0.032, 0.3744], ["H", "4a", 0.0076, 0.6838, 0.9446], ["H", "4a", 0.0615, 0.5672, 0.2698], ["H", "4a", 0.074, 0.016, 0.6797], ["H", "4a", 0.1359, 0.3057, 0.9527], ["H", "4a", 0.165, 0.9174, 0.132], ["H", "4a", 0.1827, 0.5226, 0.4198], ["H", "4a", 0.2097, 0.3539, 0.7076], ["H", "4a", 0.238, 0.8666, 0.6225], ["H", "4a", 0.2419, 0.5799, 0.7228], ["C", "4a", 0.0402, 0.0485, 0.5533], ["C", "4a", 0.1678, 0.5415, 0.2168], ["C", "4a", 0.1753, 0.4412, 0.9601], ["C", "4a", 0.1819, 0.9999, 0.6262], ["O", "4a", 0.1837, 0.0257, 0.4826], ["O", "4a", 0.1939, 0.2286, 0.3446], ["O", "4a", 0.237, 0.864, 0.331], ["S", "4a", 0.2324, 0.5185, 0.5626]], "relaxed_in": "r²SCAN+rVV10", "starting_structure": "a measured one from the Crystallography Open Database"}, "ground_state": {"method": "r²SCAN+rVV10", "program": "dft", "energy_above_hull_meV_per_atom": 210, "magnetic_order": "none"}, "notes_on_the_results": {"notes": ["Without the coupling, neither edge is a threefold level that lies clear of the other bands, so no split-off energy is given.", "Spins at the valence edge: the band's two branches lie within 1 meV of each other. The edge lies 0.050 Å⁻¹ from the zone-boundary point k = (0, 0.5, 0), where time reversal makes them meet, and 3.5 meV higher than the band there. That is more than the splitting, so the edge has been moved by something else, and no Rashba coefficient describes it.", "Spins at the conduction edge: the band's two branches lie 15 meV apart. The edge lies 0.069 Å⁻¹ from the zone-boundary point k = (0.5, 0, 0), where time reversal makes them meet, and 3.6 meV lower than the band there. Near that point they part by 2αk, with a linear coefficient α of 0.11 eV Å along [1 0 0] and next to nothing across it. The spins keep mostly to one axis, along [1 0 0]. Their component along it makes up 100% of their squared length, with each direction of k weighted by its splitting squared.", "The remaining notes are on the crystal's structure and ground state.", "Its volume ends 5% smaller than in the measured structure from which it began. The calculation leaves out thermal and zero-point expansion.", "The crystal's relaxation began in space group P2_1 with 72 atoms in the primitive cell, and ended within 0.03 Å of the higher symmetry of space group P2_12_12_1."]}, "run_times": {"this_property": ["r²SCAN single point, 2 runs (72 atoms): 15 s (12 k-points) and 55 s (60 k-points) on 16 vCPUs (Intel Xeon).", "r²SCAN single point with band energies, 3 runs (72 atoms, 12 k-points): from 63 s (bands at 27 k-points) to 83 s (bands at 48 k-points) on 16 vCPUs (Intel Xeon), summing to 3.6 min.", "r²SCAN+SOC single point with band energies (72 atoms, 12 k-points, with a search for the band edges): 44 min on 16 vCPUs (AMD EPYC).", "Together these used 13 vCPU-hours."]}}